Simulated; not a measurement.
{"formula": "CuInAl4Se8", "space_group": "C2", "property": "refractive index and optical absorption", "method": {"name": "r²SCAN by independent particles, moved to HSE06's gap, without excitons, local fields, phonons or spin–orbit coupling", "program": "dft", "known_error": "In our tests on 54 crystals with direct gaps over 1.2 eV, it missed the refractive index measured below the gap by 3% on average, while Abbe numbers were about a quarter too high, and absorption near the edge was often only half the measured."}, "notes": ["The onsets share the error of HSE06's gap. In our tests on 80 compounds of Cu or Ag, HSE06 missed the measured gap by 0.35 eV on average, and was usually too narrow.", "The remaining notes are on the crystal's structure and ground state.", "r²SCAN puts Cu's and Ag's filled d levels too high, so such a compound's gap is typically 0.6 to 1.1 eV too narrow, and can close."], "caution": "Some of these results are doubtful; see the notes after them.", "structure": {"cell": {"a": 7.99, "b": 10.883, "c": 7.978, "beta": 90.19}, "sites": [["Cu", "2a", 0, 0, 0], ["In", "2b", 0, 0.5038, 0.5], ["Al", "2a", 0, 0.5122, 0], ["Al", "2b", 0, 0.9911, 0.5], ["Al", "4c", 0.2408, 0.7522, 0.2392], ["Se", "4c", 0.0049, 0.3655, 0.233], ["Se", "4c", 0.0053, 0.8722, 0.7486], ["Se", "4c", 0.2315, 0.139, 0.4965], ["Se", "4c", 0.2495, 0.6289, 0.9953]], "relaxed_in": "r²SCAN", "starting_structure": "a guess, made by putting other elements into another crystal's structure, and relaxing or resizing it with learned potentials"}, "values": {"refractive_index_at_long_wavelengths": 2.42, "electronic_permittivity": 5.86, "refractive_index_at_589_nm": 2.58, "refractive_index_at_589_nm_by_polarisation": {"nearly perpendicular to the ab plane": 2.57, "along b": 2.57, "at 10° from a": 2.59}, "birefringence_at_long_wavelengths": 0.018, "birefringence_at_589_nm": 0.021, "abbe_number": null, "onset_of_direct_absorption_at_1_per_μm_eV": 2.29, "onset_above_band_gap_eV": 0.55, "onset_of_direct_absorption_at_10_per_μm_eV": 3.6, "direct_absorption_at_589_nm_per_μm": 0.48, "efficiency_of_an_ideal_solar_cell_0.5_μm_thick_by_direct_absorption_percent": 15.1}, "ground_state": {"method": "r²SCAN", "program": "dft", "energy_above_hull_meV_per_atom": 0, "magnetic_order": "none"}, "notes_on_the_results": {"notes": ["Every transition is moved up by 0.78 eV, which makes the least direct gap 1.74 eV, as in HSE06. That is also its band gap.", "The transition across r²SCAN's least direct gap, at Γ, is weak: its Kane energy 2|p|²/m is 0.23 eV, as a mean over polarisations. That is summed over the 2 transitions within about 0.03 eV of the lowest. The first transition at that point whose mean Kane energy is 1 eV or more lies 1.38 eV higher.", "Direct absorption that is under 1 per μm, but can still matter in a thick piece, begins at the least direct gap of 1.74 eV.", "Some polarisation reaches 1 per μm at 2.24 eV, and at 2.47 eV all of them do, a spread of 0.22 eV. The first polarisation lies nearly perpendicular to the bc plane and the last at 11° from c, 72° apart.", "Up to 9 eV, the mean ε₂, smoothed, has a peak of 11 at 7.0 eV.", "Light of 589 nm lies above the direct gap, so the index there is the real part of a complex one, which we haven't tested and which can change fast with the wavelength. The mean index rises by 0.0886 from 656 to 486 nm, for an Abbe number of 17.8, which doesn't count, since the crystal absorbs at or near those wavelengths.", "Sunlight (AM1.5G) offers 21.4 mA/cm² above the band gap of 1.74 eV, of which a film 500 nm thick on a mirror, with no reflection at its front, absorbs 11.5. With only the radiative loss of a perfect absorber with that gap, a film's efficiency would be 15.1%."]}, "run_times": {"this_property": ["HSE06 single point with band energies (14 atoms, 48 k-points, bands at 5 k-points): 72 s on 16 vCPUs (AMD EPYC).", "r²SCAN single point with independent-particle optics, 2 runs (14 atoms, 128 k-points): 25 s (1 k-point for the optics, 22 empty bands) and 5.3 min (64 empty bands) on 16 vCPUs (AMD EPYC).", "Together these used 1.8 vCPU-hours."]}}